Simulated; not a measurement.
{"formula": "AgInTe2", "space_group": "I-42d", "property": "point defect", "of": {"defect": "Ni on In's site"}, "method": {"name": "r²SCAN+rVV10 supercell at one k-point, searched from several starting structures in PBEsol, corrected for its size, and set against HSE06's band edges", "program": "VASP 6.6.1, with our DFT code for the band edges and the permittivity, and pydefect 0.10.1 for the correction", "known_error": "Twenty-nine levels of Ti to Cu, nearly all in tetrahedral semiconductors, were 0.2 eV from measured ones on average, but both in gaps of over 3.5 eV were 0.8 too high; formation energies were 0.5 eV off for Schottky and Frenkel pairs, nearly all in halides, and a like calculation of neutral oxygen vacancies was 0.8 eV off."}, "notes": ["Charges from +3 to −3 were calculated, in a supercell of 48 atoms whose images lie 12.1 Å apart. There, at one mean-value k-point, away from Γ, VASP relaxed 31 defect structures with PBEsol, and then, with r²SCAN+rVV10, the best at each charge that the defect held. A relaxation stops, often at its first step in the second functional, once it is predicted to gain under 4 meV more in the first or 8 meV in the second, and that gain is counted. One that runs out of steps may have up to 50 meV left. The size correction (after Kumagai and Oba) uses a static permittivity of 11.9 to 12.6 by axis.", "Where Ni has a partly filled d or f shell, its levels are less sure, since r²SCAN misplaces such a shell.", "The remaining notes are on the crystal's structure and ground state.", "r²SCAN+rVV10 puts Cu's and Ag's filled d levels too high, so such a compound's gap is typically 0.6 to 1.1 eV too narrow, and can close.", "With spin–orbit coupling a gap in r²SCAN+rVV10 is usually too narrow, so it needn't be nearer the real one than the gap without."], "caution": "Some of these results are doubtful; see the notes after them.", "values": {"host_band_gap_eV": 0.99, "stable_charges": [0, -1], "transition_levels": [{"charges": "0/-1", "above_valence_band_eV": 0.38, "below_conduction_band_eV": 0.61}], "formation_energy_with_fermi_level_at_valence_band_top_eV": {"+2": 1.65, "+1": 1.22, "0": 1.05, "-1": 1.43, "-2": 2.71}, "formation_energy_with_fermi_level_in_mid_gap_eV": 0.93, "growth_for_these_energies": {"favours_the_defect": "most", "chemical_potentials_from_elements_at_0_K_eV": {"Ni": -0.14, "In": -0.71}, "in_equilibrium_with": ["elemental Ag", "solid NiTe₂ from the Materials Project"]}, "unpaired_electrons": {"0": 3, "-1": 2}, "capture_of_a_carrier": {"charge_before": 0, "captures": "electron", "zero_phonon_line_eV": 0.61, "relaxation_energy_eV": 0.14, "mean_phonon_energy_meV": 13, "huang_rhys_factor": 11.0, "classical_barrier_to_nonradiative_capture_eV": 0.37, "emission_peak_if_radiative_eV": 0.46, "emission_width_at_300_K_eV": 0.2}}, "structure": {"cell": {"a": 6.476, "c": 12.758}, "sites": [["Ag", "4a", 0, 0, 0], ["In", "4b", 0, 0, 0.5], ["Te", "8d", 0.2457, 0.25, 0.125]], "relaxed_in": "r²SCAN+rVV10", "starting_structure": "a measured one from the Crystallography Open Database"}, "ground_state": {"method": "r²SCAN+rVV10", "program": "our DFT code", "energy_above_hull_meV_per_atom": 0, "magnetic_order": "none"}, "notes_on_the_results": {"notes": ["Aligned by the mean electrostatic potential, HSE06's valence-band top lies 0.27 eV below r²SCAN+rVV10's, and its conduction-band bottom 0.18 eV above r²SCAN+rVV10's, whose gap is 0.54 eV with the supercell's settings. These values leave out spin–orbit coupling, which narrows the ground state's gap by 0.19 eV. Unless it is said below, a deep level stays put while those edges move, so its depth changes by that edge's shift.", "No positive state was found to be stable in the gap (though the crossing (+1/0) lies only 0.17 eV inside the valence band).", "At a charge of −1, with two unpaired electrons and 70% of the atoms' spin on one Ni, it has 4 Te at 2.54 Å, where In had 4 Te at 2.81 Å. At a charge of 0, with three unpaired electrons and 51% of the atoms' spin on one Ni, it has 4 Te at 2.53 Å, where In had 4 Te at 2.81 Å.", "At a charge of 0 the defect can capture an electron from the conduction-band bottom, which frees 0.61 eV. The atoms then move, by 3.4 amu^½ Å in mass-weighted distance, and give 0.14 eV to phonons, so the emission peaks at 0.46 eV. Of that relaxation, 0.04 eV is the correction for the cell's size, mostly for the ions' polarisation beyond it. The motion and its forces are only those within the cell. By the forces that set off that motion, the phonons' mean energy is 13 meV, and so the Huang–Rhys factor is 11. That makes the band 0.10 eV wide at half its height in the cold, and 0.20 eV at 300 K. The two states' parabolas cross 0.37 eV up, which is the classical barrier to capture without light. Any error in HSE06's gap passes into these energies. Stiff modes rule the phonons' mean energy, so the Huang–Rhys factor is a lower bound. This isn't the light of a transition within Ni's own d or f shells, which wasn't calculated. In our tests in GaN, this method's emission peaks were 0.15 to 0.9 eV too low.", "These numbers aren't settled, and are only for information. With the Fermi level at the valence-band top, the formation energy came out at 2.73 eV at a charge of +3.", "With the Fermi level at the valence-band top, the formation energy is 4.61 eV at a charge of −3. By these runs that charge is never stable, and in a larger cell the defect may not keep it.", "At a charge of +2 and +1, where it isn't stable, the last carriers may be the band's own, which only so small a cell holds near the defect. Only the nearest neighbours are listed, so longer bonds may be left out."]}, "run_times": {"this_property": ["Our DFT code, r²SCAN single point, 2 runs (8 atoms): 7 s (32 k-points) and 9 s (147 k-points) on 4 vCPUs (Intel Xeon 6975P-C).", "Our DFT code, r²SCAN single point with band energies, 3 runs (8 atoms): from 8 s (5×5×5 k-mesh, bands at 3 k-points) to 17 s (5×5×5 k-mesh, bands at 61 k-points) on 4 vCPUs, summing to 37 s.", "Our DFT code, HSE06 single point, 2 runs (8 atoms, 75 k-points): 43 to 45 s each on 16 vCPUs (AMD EPYC).", "Our DFT code, r²SCAN DFPT Γ-point phonons, permittivity and Born charges with their ground state (8 atoms, 147 k-points, 147-point k-mesh for the density and further k-points of its own for the field's response): 68 s on 16 vCPUs (AMD EPYC).", "pydefect, finite-size charge corrections, 35 runs: 2 to 4 s each on 4 vCPUs, summing to 82 s.", "Its runs, timed or not, include those on the perfect crystal, and any on an element, but not those behind its hull of competing phases."]}}